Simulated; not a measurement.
{"formula": "ZnSe", "space_group": "F-43m", "property": "barrier to an atom's migration", "of": {"atom": "Se", "mechanism": "interstitial", "path": "the easiest"}, "method": {"name": "r²SCAN in a supercell, on paths from nudged elastic bands in the learned potential PET-MAD", "program": "The DFT code, with UPET 0.3.1 and ASE 3.30 for the paths", "known_error": "For insulators' own interstitials we have compared only four barriers with measurements, and plain r²SCAN was 0.2 to 0.4 eV too low for F in three fluorites, and 0.06 for Ag in AgBr."}, "notes": ["The barrier is the least energy, above the lowest form of one isolated interstitial, at which the hops that were found join into an endless path. The energy to make the interstitial, its binding to other defects, and zero-point motion are left out.", "The supercell has 54 atoms and repeats every 12.0 Å, with the crystal's lattice held. The supercell is neutral, but its interstitial may pass charge to the crystal's bands, and a real one may be charged.", "The potential's own values, the hops' lengths and the size corrections come from structures that the learned potential PET-MAD relaxed and DFT didn't. The potential was trained on r²SCAN.", "Each energy has its own size correction, for the strain between the defect and its periodic copies, which the potential finds in a cell of 324 atoms.", "For such a defect a potential can be much farther from DFT than for a simple ion in a salt.", "Fixed settings of the search for hops, unless a run says otherwise: BFGS relaxes the defect's forms to 0.015 eV/Å or for 150 steps, whichever comes first. A band starts with 5 to 9 images between its ends, and has springs of 1 eV/Å² and the improved tangent. FIRE moves it to 0.3 eV/Å or for 25 steps, and then, with its top image climbing and looser limits for the others, to 0.04 eV/Å or for 80 steps. A band that passes a resting place is split there. A top image that hasn't settled is then moved on its own, by BFGS. A hop is given up if its ends relax to other places, if over 0.12 eV/Å is left on its top image, or if an atom jumps over 2.2 Å between images. In a larger cell BFGS relaxes each form and saddle to 0.01 eV/Å or for 110 steps, with a saddle kept from moving along its band. Any band still running 120 minutes into the search is stopped, and so is any relaxation at 180 minutes.", "Fixed settings of DFT's correction of a hop: it takes up to 10 quasi-Newton steps, which start from the potential's force constants and move no atom over 0.2 Å. They end once the next is predicted to change the energy by under 0.02 eV, or 0.06 after the last that is allowed, and that change is added. A saddle whose first forces reach 0.15 eV/Å (rms) is also tested by a step off it.", "The remaining notes are on the crystal's structure and ground state.", "The gap in r²SCAN is typically 20 to 30% too narrow, by our tests."], "caution": "Some of these results are doubtful; see the notes after them.", "structure": {"cell": {"a": 5.666}, "sites": [["Zn", "4a", 0, 0, 0], ["Se", "4c", 0.25, 0.25, 0.25]], "relaxed_in": "r²SCAN", "starting_structure": "a measured one from the Crystallography Open Database"}, "values": {"barrier_eV": 0.08, "path_crosses_the_crystal": "in all three directions", "hops_calculated_in_DFT": [{"between": "two like forms of the interstitial", "atoms_move_by_Å": [1.62, 1.24, 1.24], "saddle_above_the_lowest_form_eV": 0.08}], "neighbours_of_the_atom_that_moves_farthest": {"at_the_limiting_saddle": "1 Zn at 2.27 Å and 2 Se at 2.55 Å", "nearest_other_atom_there": "Zn at 3.08 Å", "nearest_Zn_there_had_they_not_moved": "1.62 Å"}, "size_correction_in_the_barrier_eV": -0.04, "by_the_learned_potential_alone": {"barrier_eV": 0.16, "energies_along_the_limiting_hop_without_size_correction_eV": [0.0, 0.08, 0.16, 0.2, 0.17, 0.06, 0.0], "limiting_hop_bows_by_Å": 0.1}}, "ground_state": {"method": "r²SCAN", "program": "dft", "energy_above_hull_meV_per_atom": 0, "magnetic_order": "none"}, "notes_on_the_results": {"notes": ["As the potential relaxes it, without DFT, the interstitial is a pair of Se atoms 2.38 Å apart, in place of one on a site of Se.", "The path that was followed crosses the crystal along ⟨110⟩. With other hops, which only the potential followed here and puts no higher than the limiting one, a path crosses the crystal in all three directions.", "The interstitial and the saddle were both started with a spin, and ended with none.", "On the potential's interstitial and saddle, r²SCAN found forces of 0.07 eV/Å (rms). Relaxing them in r²SCAN moved atoms by up to 0.11 Å. That took 1 step for the interstitial and 1 step for the saddle.", "Joining hops into one network in all three directions takes 0.08 eV, by a calculation that rests partly on structures which only the potential relaxed.", "In the supercell the potential has 0.20 eV for the saddle that limits its own easiest path, and on the same structures, with no atom moved, a second potential, PET-OMat, has 0.09 eV.", "The search follows a limited number of forms and hops, and can miss a lower path. Of 7 candidate hops, 4 were followed to a saddle, and 2 of those proved to be several hops in a row."]}, "run_times": {"this_property": ["The learned potential PET-MAD, relaxations and nudged elastic bands for an interstitial's hops (55 atoms, at least 4 paths, minima and saddles relaxed again with 325 atoms): 3.3 min on 16 vCPUs (AMD EPYC).", "The learned potential PET-MAD, finite-difference Hessian to precondition DFT's steps, 2 runs (55 atoms): 32 s each on 4 vCPUs (Intel Xeon).", "r²SCAN single point, 4 runs (55 atoms, 1 k-point, spin-polarised): 4.4 to 4.6 min each on 4 vCPUs (Intel Xeon), summing to 18 min.", "Together these used 2.1 vCPU-hours."]}}